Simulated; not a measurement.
{"material": "Ga(010) on CoSi₂(110) (fluorite structure)", "family": "metal films on silicides and a germanide", "design": {"metal": "Ga(010)", "substrate": "CoSi2(110)"}, "interface": "Ga(010) on CoSi₂(110) (fluorite structure)", "metal_structure": "α-gallium", "model": "A clean film on a clean face, at 0 K. It is strained to a common cell with at least six of its atoms to a layer, and never to a smaller one or a multiple of that, even where the two lattices match, so it usually meets the face at many different sites. The work of adhesion is the work to part them, or twice the metal's surface energy if that is less. The contact angle follows from it by the Young–Dupré equation.", "method": "r²SCAN+rVV10 with PAW at 450 eV, in the DFT code. The learned potential PET-MAD searched for the face's reconstruction and the film's placing, and DFT relaxed the lowest that it found, with the ceramic's lower half held and the film's outer layers rigid. There is no dipole correction. Each material's crystal and surface energy, and an insulator's band edges, were calculated once beforehand, and aren't among this design's timed runs.", "check_against_measurements": {"summary": "No measurement of wetting was found for these crystals, so the values are unchecked. On insulating oxides and halides, the same method's changes were 0.73 J/m² off, against 0.84 for predicting none.", "properties": {}}, "caution": "Some of these results are doubtful; see the notes after them.", "work_of_adhesion_J_per_m2": 2.48, "work_to_part_J_per_m2": 2.48, "work_to_part_before_sides_relax_J_per_m2": 2.73, "work_to_part_by_PET_MAD_J_per_m2": 2.05, "given_back_as_sides_relax_J_per_m2": {"film": 0.22, "ceramic": 0.03}, "contact_angle_degrees": 29, "metal_surface_energy_J_per_m2": 1.32, "ceramic_surface_energy_mean_of_both_faces_J_per_m2": 2.19, "first_layer_above_highest_ceramic_atom_angstrom": 2.03, "first_layer_to_nearest_ceramic_atom": {"Ga–Si": {"least_angstrom": 2.48, "mean_angstrom": 2.67, "film_atoms": 10, "film_atoms_near_the_least": 8, "near_means_within_angstrom": 0.35}, "Ga–Co": {"least_angstrom": 2.28, "mean_angstrom": 2.73, "film_atoms": 10, "film_atoms_near_the_least": 8, "near_means_within_angstrom": 0.35}}, "in_the_top_angstrom_of_a_cell_of_the_bare_face": "1 Co and 2 Si", "area_angstrom2": 99.6, "film_principal_strains": [0.0407, -0.0444], "angle_as_laid_between_film_shortest_in_plane_bond_and_face_shortest_repeat_degrees": 43.6, "k_mesh": [4, 2, 1], "crystals": ["CoSi₂ is indexed in Fm-3m, with a = 5.308 Å, as DFT relaxed it. It started from the Crystallography Open Database's entry 1008148, which PET-MAD relaxed first.", "Ga is indexed in Cmce, with a = 4.461 Å, b = 7.564 Å, c = 4.491 Å, as DFT relaxed it."], "structure_relaxed_by_PET_MAD": {"cell_angstrom": [[3.753, 5.308, 0.0], [-11.259, 10.615, 0.0], [0.0, 0.0, 29.896]], "elements": ["Si", "Si", "Si", "Si", "Si", "Si", "Si", "Si", "Si", "Si", "Co", "Co", "Co", "Co", "Co", "Si", "Si", "Si", "Si", "Si", "Si", "Si", "Si", "Si", "Si", "Co", "Co", "Co", "Co", "Co", "Si", "Si", "Si", "Si", "Si", "Si", "Si", "Si", "Si", "Si", "Co", "Co", "Co", "Co", "Co", "Si", "Si", "Si", "Si", "Si", "Si", "Si", "Si", "Si", "Si", "Co", "Co", "Co", "Co", "Co", "Si", "Si", "Si", "Si", "Si", "Si", "Si", "Si", "Si", "Si", "Co", "Co", "Co", "Co", "Co", "Ga", "Ga", "Ga", "Ga", "Ga", "Ga", "Ga", "Ga", "Ga", "Ga", "Ga", "Ga", "Ga", "Ga", "Ga", "Ga", "Ga", "Ga", "Ga", "Ga", "Ga", "Ga", "Ga", "Ga", "Ga", "Ga", "Ga", "Ga", "Ga", "Ga", "Ga", "Ga", "Ga", "Ga", "Ga", "Ga", "Ga", "Ga", "Ga", "Ga", "Ga", "Ga", "Ga", "Ga", "Ga", "Ga", "Ga", "Ga", "Ga", "Ga", "Ga", "Ga", "Ga", "Ga", "Ga", "Ga", "Ga", "Ga", "Ga", "Ga"], "positions_angstrom": [[-9.376, 9.302, 5.572], [-1.87, 9.302, 5.572], [-5.623, 9.302, 5.572], [1.883, 3.995, 5.572], [-1.87, 3.995, 5.572], [-5.623, 11.936, 5.571], [-1.87, 6.629, 5.571], [-5.623, 6.629, 5.571], [-9.376, 11.936, 5.571], [1.883, 6.629, 5.571], [-7.499, 10.619, 5.5], [-3.746, 5.311, 5.5], [-3.746, 10.619, 5.5], [-11.252, 10.619, 5.5], [0.007, 5.311, 5.5], [-7.502, 11.932, 7.375], [-3.749, 6.624, 7.375], [-3.749, 11.932, 7.375], [0.004, 1.316, 7.375], [0.004, 6.624, 7.375], [-7.502, 14.611, 7.374], [-3.749, 9.303, 7.374], [-7.502, 9.303, 7.374], [0.004, 3.996, 7.374], [-3.749, 3.996, 7.374], [-5.626, 13.272, 7.408], [-1.873, 7.964, 7.408], [-5.626, 7.964, 7.408], [-9.379, 13.272, 7.408], [-1.873, 2.656, 7.408], [-9.383, 9.288, 9.267], [-1.876, 9.288, 9.267], [-5.63, 9.288, 9.267], [1.877, 3.981, 9.267], [-1.876, 3.981, 9.267], [-5.63, 11.942, 9.267], [-1.876, 6.635, 9.267], [-5.63, 6.635, 9.267], [-9.383, 11.942, 9.267], [1.877, 6.635, 9.267], [-7.506, 10.616, 9.267], [-3.753, 5.308, 9.267], [-3.753, 10.616, 9.267], [0.0, 0.0, 9.267], [0.0, 5.308, 9.267], [-7.504, 11.916, 11.185], [-3.761, 6.622, 11.171], [-3.738, 11.936, 11.134], [0.004, 1.321, 11.133], [0.014, 6.608, 11.17], [-7.525, 14.595, 11.129], [-3.761, 9.288, 11.129], [-7.513, 9.309, 11.18], [0.007, 3.989, 11.171], [-3.767, 4.0, 11.162], [-5.633, 13.265, 11.144], [-1.875, 7.949, 11.162], [-5.636, 7.969, 11.159], [-9.384, 13.256, 11.158], [-1.884, 2.661, 11.166], [-9.414, 9.316, 12.928], [-1.897, 9.311, 12.972], [-5.63, 9.294, 12.987], [1.898, 3.974, 13.015], [-1.882, 4.006, 12.963], [-5.601, 11.909, 12.93], [-1.868, 6.605, 12.961], [-5.654, 6.629, 13.006], [-9.388, 11.929, 12.986], [1.9, 6.607, 12.979], [-7.508, 10.606, 13.177], [-3.74, 5.309, 13.094], [-3.76, 10.593, 12.976], [-11.257, 10.617, 12.973], [-0.012, 5.292, 13.101], [3.432, 9.583, 15.219], [-0.615, 9.086, 15.098], [-1.96, 13.155, 15.353], [-3.077, 17.385, 15.136], [-7.288, 16.374, 15.202], [0.63, 6.796, 15.127], [0.304, 11.606, 15.221], [-0.21, 15.361, 15.191], [-4.433, 14.398, 15.128], [-5.585, 18.615, 15.363], [1.275, 9.38, 16.822], [0.654, 13.62, 16.848], [-4.314, 12.255, 16.657], [-5.05, 16.386, 16.767], [-9.374, 15.621, 16.779], [2.459, 11.766, 16.82], [-1.895, 10.833, 16.774], [-2.445, 15.391, 16.765], [-6.942, 14.188, 16.665], [3.087, 7.529, 16.829], [3.183, 11.98, 19.189], [-1.321, 10.918, 19.189], [-2.071, 15.164, 19.189], [-6.575, 14.103, 19.189], [-7.326, 18.349, 19.189], [5.045, 10.207, 19.189], [0.541, 9.145, 19.189], [-0.21, 13.392, 19.189], [-4.714, 12.33, 19.189], [-5.464, 16.576, 19.189], [0.931, 11.449, 20.614], [-3.572, 10.387, 20.614], [-4.323, 14.634, 20.614], [-5.074, 18.88, 20.614], [1.682, 7.203, 20.614], [2.793, 9.676, 20.614], [-1.711, 8.615, 20.614], [-2.462, 12.861, 20.614], [-3.212, 17.107, 20.614], [-7.716, 16.045, 20.614], [3.558, 9.857, 22.971], [-0.945, 8.795, 22.971], [-1.696, 13.041, 22.971], [-2.446, 17.288, 22.971], [-6.95, 16.226, 22.971], [0.916, 7.022, 22.971], [0.166, 11.268, 22.971], [-0.585, 15.515, 22.971], [-5.089, 14.453, 22.971], [-5.84, 18.699, 22.971], [1.307, 9.326, 24.396], [0.556, 13.572, 24.396], [-3.948, 12.51, 24.396], [-4.698, 16.757, 24.396], [-9.202, 15.695, 24.396], [2.417, 11.799, 24.396], [-2.086, 10.738, 24.396], [-2.837, 14.984, 24.396], [-7.341, 13.922, 24.396], [3.168, 7.553, 24.396]]}, "structure_relaxed_by_DFT": {"cell_angstrom": [[3.753, 5.308, 0.0], [-11.259, 10.615, 0.0], [0.0, 0.0, 29.896]], "elements": ["Si", "Si", "Si", "Si", "Si", "Si", "Si", "Si", "Si", "Si", "Co", "Co", "Co", "Co", "Co", "Si", "Si", "Si", "Si", "Si", "Si", "Si", "Si", "Si", "Si", "Co", "Co", "Co", "Co", "Co", "Si", "Si", "Si", "Si", "Si", "Si", "Si", "Si", "Si", "Si", "Co", "Co", "Co", "Co", "Co", "Si", "Si", "Si", "Si", "Si", "Si", "Si", "Si", "Si", "Si", "Co", "Co", "Co", "Co", "Co", "Si", "Si", "Si", "Si", "Si", "Si", "Si", "Si", "Si", "Si", "Co", "Co", "Co", "Co", "Co", "Ga", "Ga", "Ga", "Ga", "Ga", "Ga", "Ga", "Ga", "Ga", "Ga", "Ga", "Ga", "Ga", "Ga", "Ga", "Ga", "Ga", "Ga", "Ga", "Ga", "Ga", "Ga", "Ga", "Ga", "Ga", "Ga", "Ga", "Ga", "Ga", "Ga", "Ga", "Ga", "Ga", "Ga", "Ga", "Ga", "Ga", "Ga", "Ga", "Ga", "Ga", "Ga", "Ga", "Ga", "Ga", "Ga", "Ga", "Ga", "Ga", "Ga", "Ga", "Ga", "Ga", "Ga", "Ga", "Ga", "Ga", "Ga", "Ga", "Ga"], "positions_angstrom": [[-9.376, 9.302, 5.572], [-1.87, 9.302, 5.572], [-5.623, 9.302, 5.572], [1.883, 3.995, 5.572], [-1.87, 3.995, 5.572], [-5.623, 11.936, 5.571], [-1.87, 6.629, 5.571], [-5.623, 6.629, 5.571], [-9.376, 11.936, 5.571], [1.883, 6.629, 5.571], [-7.499, 10.619, 5.5], [-3.746, 5.311, 5.5], [-3.746, 10.619, 5.5], [-11.252, 10.619, 5.5], [0.007, 5.311, 5.5], [-7.502, 11.932, 7.375], [-3.749, 6.624, 7.375], [-3.749, 11.932, 7.375], [0.004, 1.316, 7.375], [0.004, 6.624, 7.375], [-7.502, 14.611, 7.374], [-3.749, 9.303, 7.374], [-7.502, 9.303, 7.374], [0.004, 3.996, 7.374], [-3.749, 3.996, 7.374], [-5.626, 13.272, 7.408], [-1.873, 7.964, 7.408], [-5.626, 7.964, 7.408], [-9.379, 13.272, 7.408], [-1.873, 2.656, 7.408], [-9.383, 9.288, 9.267], [-1.876, 9.288, 9.267], [-5.63, 9.288, 9.267], [1.877, 3.981, 9.267], [-1.876, 3.981, 9.267], [-5.63, 11.942, 9.267], [-1.876, 6.635, 9.267], [-5.63, 6.635, 9.267], [-9.383, 11.942, 9.267], [1.877, 6.635, 9.267], [-7.506, 10.616, 9.267], [-3.753, 5.308, 9.267], [-3.753, 10.616, 9.267], [0.0, 0.0, 9.267], [0.0, 5.308, 9.267], [-7.5, 11.914, 11.172], [-3.762, 6.614, 11.154], [-3.736, 11.935, 11.125], [0.01, 1.321, 11.116], [0.02, 6.611, 11.156], [-7.521, 14.601, 11.121], [-3.76, 9.291, 11.113], [-7.513, 9.313, 11.168], [0.013, 4.0, 11.155], [-3.769, 4.002, 11.152], [-5.63, 13.267, 11.145], [-1.875, 7.952, 11.159], [-5.631, 7.966, 11.158], [-9.378, 13.262, 11.158], [-1.874, 2.661, 11.161], [-9.421, 9.309, 12.945], [-1.9, 9.307, 12.974], [-5.626, 9.294, 12.983], [1.901, 3.981, 13.004], [-1.875, 3.989, 12.97], [-5.59, 11.918, 12.946], [-1.872, 6.622, 12.968], [-5.651, 6.628, 13.004], [-9.388, 11.933, 12.986], [1.904, 6.615, 12.981], [-7.506, 10.61, 13.144], [-3.727, 5.309, 13.069], [-3.756, 10.6, 12.969], [-11.256, 10.623, 12.968], [-0.018, 5.302, 13.076], [3.462, 9.539, 15.188], [-0.55, 9.119, 15.046], [-1.908, 13.174, 15.346], [-3.209, 17.406, 15.077], [-7.309, 16.357, 15.198], [0.549, 6.785, 15.068], [0.284, 11.661, 15.189], [-0.198, 15.399, 15.187], [-4.307, 14.399, 15.072], [-5.628, 18.61, 15.351], [1.29, 9.396, 16.805], [0.669, 13.652, 16.846], [-4.361, 12.284, 16.641], [-5.079, 16.318, 16.753], [-9.379, 15.636, 16.77], [2.446, 11.754, 16.802], [-1.886, 10.837, 16.765], [-2.432, 15.474, 16.751], [-6.901, 14.181, 16.653], [3.073, 7.514, 16.83], [3.184, 11.982, 19.181], [-1.32, 10.92, 19.181], [-2.071, 15.167, 19.181], [-6.574, 14.105, 19.181], [-7.325, 18.351, 19.181], [5.045, 10.209, 19.181], [0.541, 9.148, 19.181], [-0.209, 13.394, 19.181], [-4.713, 12.332, 19.181], [-5.464, 16.579, 19.181], [0.932, 11.451, 20.605], [-3.572, 10.39, 20.605], [-4.323, 14.636, 20.605], [-5.073, 18.882, 20.605], [1.682, 7.205, 20.605], [2.793, 9.678, 20.605], [-1.711, 8.617, 20.605], [-2.461, 12.863, 20.605], [-3.212, 17.109, 20.605], [-7.716, 16.048, 20.605], [3.559, 9.859, 22.962], [-0.945, 8.798, 22.962], [-1.695, 13.044, 22.962], [-2.446, 17.29, 22.962], [-6.95, 16.228, 22.962], [0.917, 7.025, 22.962], [0.166, 11.271, 22.962], [-0.585, 15.517, 22.962], [-5.088, 14.456, 22.962], [-5.839, 18.702, 22.962], [1.307, 9.328, 24.387], [0.556, 13.574, 24.387], [-3.947, 12.513, 24.387], [-4.698, 16.759, 24.387], [-9.202, 15.698, 24.387], [2.418, 11.802, 24.387], [-2.086, 10.74, 24.387], [-2.836, 14.986, 24.387], [-7.34, 13.925, 24.387], [3.168, 7.555, 24.387]]}, "notes_on_the_results": {"warnings": ["Ga(010) is a costly face of α-Ga (1.32 J/m², against 0.75 for (100) by the same method), so it overstates how strongly gallium can hold."]}, "run_times": ["search of a film's placings with PET-MAD (135 atoms): 143 s on 16 vCPUs (AMD EPYC).", "r²SCAN+rVV10 relaxation of a slab, 5 runs (60 to 135 atoms): 43 to 1,060 s each on 16 vCPUs (Intel Xeon)."]}